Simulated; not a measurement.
{"formula": "Pd2CuAu", "space_group": "Fm-3m", "property": "relaxed structure and formation energy", "method": {"name": "r²SCAN", "program": "dft", "known_error": "On alloys and other crystals with few anions or none in our tests, it missed measured formation enthalpies by 0.05 eV per atom and volumes by 1.5% on average. Its competing phases and elements may have used any of our builds. Put on one zero, their energies agreed within 0.13 meV per atom in nine of ten, but about one magnetic run in fifty ended in another state."}, "notes": ["A learned potential took the relaxation's first steps, and DFT finished it. No distortion of lower symmetry was looked for, except any that an order of spins or orbitals brings, so the crystal may be unstable against one.", "The values with spin–orbit coupling rest on a further run, with no atom moved. All the others leave it out.", "The hull is built from a list of measured and predicted phases of these elements, in the same method. Most of those were relaxed by a learned potential and then loosely by DFT, which in a few left the potential's cell as it was.", "In our tests the cohesive energies of 22 transition metals missed by 0.4 eV per atom on average, and a compound carries its elements' errors in proportion.", "The states at the Fermi level are averaged over about 0.1 eV.", "The formation energy is relative to fcc Pd (ferromagnetic in r²SCAN, unlike the real metal; the moments lower that metal by about 10 meV per Pd atom), fcc Cu and fcc Au."], "structure": {"cell": {"a": 6.208}, "sites": [["Pd", "8c", 0.25, 0.25, 0.25], ["Cu", "4a", 0, 0, 0], ["Au", "4b", 0.5, 0.5, 0.5]], "relaxed_in": "r²SCAN", "before_relaxation": {"source": "a calculated one from the Alexandria database", "space_group": "Fm-3m", "cell": {"a": 6.283}, "sites": [["Pd", "8c", 0.25, 0.25, 0.25], ["Cu", "4a", 0, 0, 0], ["Au", "4b", 0.5, 0.5, 0.5]]}}, "values": {"formation_energy_eV_per_atom": -0.059, "energy_above_hull_meV_per_atom": 58, "cohesive_energy_eV_per_atom": 3.94, "band_gap_eV": 0.0, "states_at_fermi_level_per_eV_per_atom": 0.58, "unenhanced_sommerfeld_coefficient_mJ_per_K2_per_mol_of_atoms": 1.37, "density_g_per_cm3": 13.14, "volume_Å3_per_atom": 14.95, "magnetic_order": "none", "formation_energy_with_spin_orbit_eV_per_atom": -0.068, "band_gap_with_spin_orbit_eV": 0.0, "states_at_fermi_level_with_spin_orbit_per_eV_per_atom": 0.51, "dimensions_of_bonding": 3, "is_polar": false, "nearest_neighbours_Å": {"Pd–Au": 2.69, "Pd–Cu": 2.69}, "neighbours": {"Pd": "4 Cu at 2.69 Å, 4 Au at 2.69 Å and 6 Pd at 3.10 Å", "Cu": "8 Pd at 2.69 Å and 6 Au at 3.10 Å", "Au": "8 Pd at 2.69 Å and 6 Cu at 3.10 Å"}, "lowest_mixture_of_other_formulas": [{"formula": "PdAu", "space_group": "I4_1/amd", "share_of_atoms": 0.5, "formation_energy_eV_per_atom": -0.111, "structure_is_from": "our own calculations"}, {"formula": "PdCu", "space_group": "Pm-3m", "share_of_atoms": 0.5, "formation_energy_eV_per_atom": -0.124, "structure_is_from": "the Materials Project"}], "energy_above_that_mixture_meV_per_atom": 58}, "notes_on_the_results": {"notes": ["Another structure of this formula, one from Alexandria in space group P4/mmm, lies 46 meV per atom below the crystal. That structure has a formation energy of −0.105 eV per atom and 14.7 Å³ per atom, and is listed with 4 atoms in its primitive cell. On its own mesh of k-points, that structure's gap is zero in r²SCAN.", "No lower state came from starting with parallel spins."]}, "run_times": {"relaxation_and_ground_state": ["The learned potential PET-MAD, first guess at the structure, which DFT may not use (4 atoms): 15 s on 4 vCPUs (AMD EPYC).", "r²SCAN single point, 4 runs (4 atoms): from 7 s (8×8×8 k-mesh, light settings) to 10 s (8×8×8 k-mesh, spin-polarised, light settings) on 4 vCPUs (Intel Xeon), summing to 33 s.", "r²SCAN relaxation, 2 runs (4 atoms): 13 s (9×9×9 k-mesh, 5 steps) and 21 s (15×15×15 k-mesh, 4 steps) on 4 vCPUs (Intel Xeon).", "r²SCAN single point with band energies (4 atoms, 9×9×9 k-mesh, bands at 132 k-points): 8 s on 4 vCPUs (Intel Xeon).", "r²SCAN single point with density of states (4 atoms, 13×13×13 k-mesh): 7 s on 4 vCPUs (Intel Xeon).", "r²SCAN+SOC single point with density of states (4 atoms, 13×13×13 k-mesh): 12 s on 16 vCPUs (Intel Xeon).", "Together these used 9.7 vCPU-minutes."]}}